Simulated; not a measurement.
{"formula": "Na3ScPu2Se6", "space_group": "C2/m", "property": "magnetic ordering temperature, exchange couplings and magnons", "method": {"name": "r²SCAN+rVV10 fit to collinear orders' energies, with a classical Monte Carlo", "program": "The DFT code and UppASD 6.0.2", "known_error": "Our tests had too few crystals with such spins to give its error."}, "notes": ["These values belong to the calculated collinear order, which may well not be the real one, and another order would have others.", "The couplings are from the energies of collinear orders, with the relaxed crystal held. 19 runs were made, in cells of up to 24 atoms. The k-meshes have 30 to 64 points.", "The Curie–Weiss temperature is much rougher than an ordering temperature, and can have the wrong sign where couplings compete.", "With the same couplings, quantum spins S would have mean-field and Curie–Weiss temperatures (S + 1)/S times as large as these classical ones.", "The remaining notes are on the crystal's structure and ground state.", "A partly filled 5f shell has several states in r²SCAN, and a calculation can end in one that is up to 0.1 eV per atom above the lowest, with another gap and another ranking of the magnetic orders.", "r²SCAN puts the filled 5f levels of plutonium too high and the empty ones too low, so the real gap may be much wider than r²SCAN's.", "r²SCAN+rVV10 can choose the wrong magnetic order, or give one to a crystal that really has none."], "caution": "Some of these results are doubtful; see the notes after them.", "structure": {"cell": {"a": 7.116, "b": 12.449, "c": 7.226, "beta": 109.45}, "sites": [["Na", "2a", 0, 0, 0], ["Na", "4g", 0, 0.3302, 0], ["Sc", "2d", 0, 0.5, 0.5], ["Pu", "4h", 0, 0.1661, 0.5], ["Se", "4i", 0.2609, 0, 0.7308], ["Se", "8j", 0.235, 0.342, 0.731]], "relaxed_in": "r²SCAN+rVV10", "starting_structure": "a calculated one from the Alexandria database"}, "values": {"curie_temperature_K": null}, "ground_state": {"method": "r²SCAN+rVV10", "program": "dft", "energy_above_hull_meV_per_atom": 10, "magnetic_order": "ferromagnetic", "kind_of_order_is_decided_in_this_method": false}, "notes_on_the_results": {"notes": ["The fit is too poor for any of the figures below to be given as a value. Such a misfit comes from couplings of more than two spins, from orbitals that are filled differently in different orders, or from longer couplings than could be fitted.", "They are fitted to E = −Σ J e·e over pairs of unit vectors, so a positive J favours parallel spins. There are 7 couplings, out to 8.2 Å, which take in those of longer bonds. Of the couplings, 6 are too small to tell from none, and taken as none. The fit misses the energies by 1.7 meV per spin, where those energies span 9.2 meV per spin. The spins are Pu 5.0 μB, by the orders' net moments. Spin–orbit coupling is left out, and the functional describes the f moments of Pu badly, so what follows may be far from the truth.", "The chief couplings in meV, each with the first atom's number of such neighbours: Pu–Pu +3.81 (2 at 4.13 Å).", "All of one atom's couplings add up to: Pu +7.62 meV.", "In the model this order is stable against every small turn, so no spiral, canting or other order lies lower.", "In a classical Monte Carlo (UppASD) it orders at 0.86 K, against 29 K in mean field. Its couplings of over a twentieth of the strongest join the spins only into chains. The Monte Carlo's figure then rests on what little holds the order together, and on the shape of the sample that was simulated, so it isn't given as a value. Whether and where the real crystal orders would also depend on quantum fluctuations and on the anisotropy, which is left out. The Curie–Weiss temperature is +29 K for these classical spins.", "Magnons, by UppASD's linear spin-wave theory without anisotropy: their band is 6.1 meV wide, and some spins twist almost freely, at least in one direction, so no stiffness is given for the long waves.", "The remaining notes are on the crystal's structure and ground state.", "The ground state's moments on plutonium are the spins alone, without the orbital moments that spin–orbit coupling brings. The real moments on plutonium, and their order, may be quite different, or they may vanish.", "The magnetic order is undecided, since the lowest states are too close to rank with confidence."]}, "run_times": {"this_property": ["r²SCAN+rVV10 single point, 19 runs (spin-polarised): from 39 s (24 atoms, 30 k-points) to 25 min (24 atoms, 32 k-points) on 16 vCPUs, summing to 2.3 h.", "UppASD, classical Heisenberg Monte Carlo temperature scan with the model's ground state and spin waves (2 spins and 2 couplings per cell, supercells of some thousands of spins): 36 s on 16 vCPUs (AMD EPYC).", "Together these used 37 vCPU-hours."]}}